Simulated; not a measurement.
{"formula": "Ca3HfZr2N6", "space_group": "C2/m", "property": "point defect", "of": {"defect": "Pr on Ca's site", "site": ["Ca", "2a", 0, 0, 0]}, "method": {"name": "r²SCAN supercell at one k-point, searched from several starting structures in PBEsol, relaxed in VASP, given its energies by single points in our DFT code, corrected for its size, and set against HSE06's band edges, with the 4f electrons of Pr held in the core, as many as Pr³⁺ has", "program": "VASP 6.6.1 for the supercells' structures, with our DFT code for their energies, our DFT code for the band edges and the permittivity, and pydefect 0.10.1 for the correction", "known_error": "This sort of defect wasn't checked systematically, but donors' levels deeper than 0.1 eV were 0.4 eV from measured ones on average, and anion vacancies' 0.6 eV; any level at which the 4f shell of Pr gains or loses an electron is missing, and so is any charge that needs one; formation energies were 0.5 eV off for Schottky and Frenkel pairs, nearly all in halides, and a like calculation of neutral oxygen vacancies was 0.8 eV off. All those tests but the oxygen vacancies' had VASP's energies for the supercells, and not our DFT code's. The cells weren't relaxed again in our DFT code, which would usually change the energies only slightly."}, "notes": ["Charges from +1 to −1 were calculated, in a supercell of 72 atoms whose images lie 9.9 Å apart. There, at one mean-value k-point, away from Γ, VASP relaxed eleven defect structures with PBEsol, and then, with r²SCAN, the best at each charge that the defect held. A relaxation stops, often at its first step in the second functional, once it is predicted to gain under 4 meV more in the first or 8 meV in the second, and that gain is counted. One that runs out of steps may have up to 50 meV left. The size correction (after Kumagai and Oba) uses a static permittivity of 29 to 93 by axis. Of two sites it is on the one that is lowest at a charge of +1, by 0.01 eV in PBEsol. Its other charges were started only there, and on another site its levels may differ.", "Only the nearest neighbours are listed, so longer bonds may be left out."], "caution": "Some of these results are doubtful; see the notes after them.", "structure": {"cell": {"a": 14.691, "b": 3.3, "c": 6.767, "beta": 105.31}, "sites": [["Ca", "2a", 0, 0, 0], ["Ca", "4i", 0.3335, 0, 0.6664], ["Hf", "2c", 0, 0, 0.5], ["Zr", "4i", 0.3337, 0, 0.1672], ["N", "4i", 0.1578, 0, 0.6016], ["N", "4i", 0.1744, 0, 0.0638], ["N", "4i", 0.4927, 0, 0.2718]], "relaxed_in": "r²SCAN", "starting_structure": "a calculated one from the Alexandria database"}, "values": {"host_band_gap_eV": 1.41, "stable_charges": [1, 0], "further_charges_may_be_stable": true, "transition_levels": [{"charges": "+1/0", "above_valence_band_eV": 1.41, "below_conduction_band_eV": 0.0, "kind": "shallow donor"}], "formation_energy_with_fermi_level_at_valence_band_top_eV": {"+1": -1.37, "0": 0.04}, "formation_energy_with_fermi_level_in_mid_gap_eV": -0.67, "growth_for_these_energies": {"favours_the_defect": "most", "chemical_potentials_from_elements_at_0_K_eV": {"Pr": -1.39, "Ca": -1.49}, "in_equilibrium_with": ["solid CaZrN₂ from the Materials Project", "solid PrZrN₂ from Alexandria"]}}, "ground_state": {"method": "r²SCAN", "program": "our DFT code", "energy_above_hull_meV_per_atom": 1, "magnetic_order": "none"}, "notes_on_the_results": {"notes": ["Aligned by the mean electrostatic potential, HSE06's valence-band top lies 0.45 eV below r²SCAN's, and its conduction-band bottom 0.12 eV above r²SCAN's, whose gap is 0.85 eV with the supercell's settings. These values leave out spin–orbit coupling, which narrows the ground state's gap by 0.02 eV. Unless it is said below, a deep level stays put while those edges move, so its depth changes by that edge's shift.", "The formation energies and levels are from single points in our DFT code with r²SCAN, at the same k-point, on the structures that VASP relaxed: the perfect cell's and the defect's at a charge of +1. The elements' energies are our DFT code's too, as the chemical potentials are. The structures, the spins, the orbitals that decide which states count and the band masses are VASP's. So are r²SCAN's own gap and band edges above. Our DFT code holds the 4f electrons of Pr in the core too, with an f projector that was set by agreement with VASP.", "The level (+1/0) is shallow: no deeper state of its electron was found by a search that began in PBEsol, and a hydrogen-like model with a calculated band mass of 0.31 free-electron masses binds it by under 0.01 eV.", "At a charge of +1, it has 6 N at 2.49 Å, where Ca had 6 N at 2.49 Å.", "The 4f electrons of Pr are held in the core, so any band edge, level or trapping that they would bring is left out. At a charge of −1 the extra electrons spread widely from each of the search's usual starting structures that settled in PBEsol, whose conduction band lies too low. So four distorted starting structures were relaxed again at a k-point where that band lies 0.48 eV higher. None gave a settled structure with those electrons localised in the gap. A DX centre isn't ruled out.", "N₂ is taken as no richer than at 1000 K and 1 bar, and all else is at 0 K. With the Fermi level less than 1.37 eV above the valence-band top its energy is below zero, so it would form until it had pushed the Fermi level back.", "The remaining notes are on the crystal's structure and ground state.", "At its size, the gap in r²SCAN is typically 20 to 40% too narrow, by our tests, and can be under half the real one."]}, "run_times": {"this_property": ["Our DFT code, r²SCAN single point (12 atoms, 64 k-points): 11 s on 4 vCPUs (AMD EPYC).", "Our DFT code, HSE06 single point with band energies (12 atoms, 96 k-points, bands at 2 k-points): 52 min on 16 vCPUs (AMD EPYC).", "Our DFT code, r²SCAN single point with band energies (12 atoms, 135 k-points, bands at 4 k-points): 20 s on 4 vCPUs (Intel Xeon).", "Our DFT code, r²SCAN DFPT Γ-point phonons, permittivity and Born charges with their ground state (12 atoms, 160 k-points, further k-points of its own for the field's response): 89 s on 16 vCPUs (AMD EPYC).", "pydefect, finite-size charge corrections, 10 runs: 2 to 4 s each on 4 vCPUs, summing to 24 s.", "Our DFT code, r²SCAN single point (72 atoms, 1 k-point, charged cell): 8 s on 16 vCPUs (Intel Xeon).", "Our DFT code, r²SCAN single point (72 atoms, 1 k-point): 78 s on 4 vCPUs (Intel Xeon).", "Its runs, timed or not, include those on the perfect crystal, and any on an element, but not those behind its hull of competing phases."]}}